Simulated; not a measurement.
{"formula": "La2PdSb2", "space_group": "P6_3mc", "property": "phonon-limited electrical resistivity", "method": {"name": "An attempt at harmonic phonons and their coupling to the electrons by linear response in r²SCAN, without spin–orbit coupling, and then at the Boltzmann equation, whose result our own script scales to the converged plasma energy", "program": "dft"}, "notes": ["The second relaxation and the linear response have no dispersion forces."], "caution": "Some of these results are doubtful; see the notes after them.", "values": {"resistivity_300K_microohm_cm": null}, "structure": {"cell": {"a": 4.62, "c": 15.713}, "sites": [["La", "2b", "1/3", "2/3", 0], ["La", "2b", "1/3", "2/3", 0.2598], ["Pd", "2a", 0, 0, 0.1252], ["Sb", "2a", 0, 0, 0.3805], ["Sb", "2b", "1/3", "2/3", 0.632]], "relaxed_in": "r²SCAN+rVV10", "starting_structure": "a calculated one, made by putting other elements into a structure from the Materials Project or the Crystallography Open Database and relaxing it with the learned potential PET-OMat"}, "ground_state": {"method": "r²SCAN+rVV10", "program": "dft", "energy_above_hull_meV_per_atom": 1, "magnetic_order": "none"}, "notes_on_the_results": {"notes": ["No value is given. It is a semimetal or a poor metal, with a plasma energy of 0.8 eV in r²SCAN, whose few carriers depend too much on the functional and the mesh.", "The run's numbers follow all the same. They may be far off.", "The DFT code relaxed the crystal again in r²SCAN, where its volume is 1.5% larger and its space group becomes P6_3/mmc. Linear response gave its harmonic phonons and their coupling to the electrons, on a mesh that stands for a supercell 14 Å wide. The electrons' smearing of 0.4 eV, with which the phonons were calculated, can hide a weak charge-density wave. For the sums over the Fermi surface, the phonons and their coupling were interpolated onto a much denser mesh.", "By the Boltzmann equation, phonons give a perfect crystal 165 μΩ cm at 300 K, as the inverse of its mean conductivity. It is 123 in the plane of a and b, and 522 along c.", "Carriers, in r²SCAN: a plasma energy of 0.77 eV, 0.14 states per eV per atom at the Fermi level, and a root mean square speed of 0.22 × 10⁶ m/s. The plasma energy is a root mean square over directions. It is 0.879 in the plane of a and b, and 0.471 along c.", "Scattering: λ = 0.29, and λ_tr = 0.18 with each collision counted by how much it turns the current. Half of λ_tr comes from phonons under 6.1 meV. The lifetime, by Drude's formula, is 50.5 fs.", "In μΩ cm, the resistivity is 1207 λ_tr over the square of the plasma energy in eV, times 0.99 for how fully 300 K excites the phonons, and times 0.45 for the rest: the current favours the states that scatter least, and the bands change within kT of the Fermi level. With only the temperature and the phonons' excitation changed, as in Ziman's formula, it rises by 0.341% per K at 300 K, and falls to 36.7 μΩ cm at 77 K, where that formula errs high. Half of the resistivity at 77 K comes from phonons under 2.8 meV.", "The mean free path, weighted by the current, is 27.9 nm. A square wire 8 nm wide along the best of three directions at right angles would have 406 μΩ cm, if its walls scatter every electron diffusely. Wires in other directions may differ: in our two tests on cubic metals, they gave up to 7% more in NiAl, and about twice as much in ReO₃.", "By Drude's formula, the resistivity is scaled from the plasma energy on the Fermi surface's mesh to the converged one. The mean free path isn't scaled, and its change with the mesh isn't given. With an eighth of the points on the mesh for the Fermi surface, the resistivity comes out 2% lower, and changes by up to 2% along single directions, and the wire's differs by 1%. The density of states on the mesh for the Fermi surface is 11% above the converged one, so λ is probably about as much too high. The figure that is given for the states at the Fermi level is the converged one, and not the mesh's. The phonons' own mesh wasn't refined. The phonons were calculated directly at none of the wavevectors that would double the primitive cell, so an instability there could be missed.", "The remaining notes are on the crystal's structure and ground state.", "The ground state's bands, in r²SCAN+rVV10, touch or overlap only slightly, and that functional can close a real gap."], "on_the_method": {"known_error": "In our tests it gave 0.35 to 1.6 times the measured resistivities of 37 compounds, and typically 0.85 times. Those runs had passed the checks that this one failed."}}, "run_times": {"this_property": ["r²SCAN single point (10 atoms, 50 k-points): 22 s on 4 vCPUs (Intel Xeon).", "r²SCAN relaxation, 2 runs (10 atoms): 22 s (192 k-points, 7 steps) and 27 s (484 k-points, 4 steps) on 16 vCPUs (Intel Xeon).", "r²SCAN DFPT electron–phonon coupling with its ground state, Boltzmann resistivity and Eliashberg equations (10 atoms, 72 k-points, 9-point q-mesh, 1,944-point fine k- and q-mesh): 36 min on 60 vCPUs (Intel Xeon).", "Together these used 36 vCPU-hours."]}}